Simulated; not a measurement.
{"formula": "Mg3Ga", "space_group": "Pm-3m", "property": "optical response and colour of a metal", "method": {"name": "r²SCAN", "program": "dft", "known_error": "In our tests on 21 metals, its reflectance near 633 nm missed the measured one by 4 percentage points in the median, but by 19 to 28 in copper, TiN and AuAl₂, and in an earlier test by 38 in VN."}, "notes": ["The spectrum is that of independent particles, without local fields or spin–orbit coupling. The free electrons' damping isn't calculated, but taken as 0.1 eV. The transitions between bands are smeared by 0.1 eV, and their lifetimes, which would smooth peaks and dips, are left out.", "A reflectance is a flat surface's at normal incidence, and the colour is that of its mirror reflection in daylight. They and ε are means over polarisations. The film is free-standing and has that mean ε, and the sunlight is AM1.5G. The sphere is far smaller than the wavelength, and a value for a range is a mean over photon energy. The dip is the lowest clear local minimum from 390 to 750 nm, and its place is only rough.", "The lowest plasmon is taken as the first energy at which ε₁ rises through zero with an ε₂ under 2, or under 5 if that zero is sharp. The strongest peak of energy loss can lie far higher. Over 8 eV ε₁ often grazes zero, so the plasmon can be many eV wide, and another zero could have counted. Its energy hasn't been tested against measurement."], "structure": {"cell": {"a": 4.314}, "sites": [["Mg", "3c", 0, 0.5, 0.5], ["Ga", "1a", 0, 0, 0]], "relaxed_in": "r²SCAN", "starting_structure": "a calculated one from the Materials Project"}, "values": {"unscreened_plasma_energy_of_free_electrons_eV": 7.82, "lowest_plasmon_eV": 12.22, "interband_onset_eV": null, "reflectance_percent": {"450 nm": 80, "550 nm": 80, "633 nm": 83, "650 nm": 82}, "permittivity_at_633_nm": {"ε1": -30, "ε2": 20}, "dip_in_reflectance": {"wavelength_nm": 500, "reflectance_percent": 77}, "interband_ε2": {"0.5 eV": 52, "0.75 eV": 30, "1 eV": 38, "1.25 eV": 39, "1.5 eV": 39, "2 eV": 18, "3 eV": 8.1, "5 eV": 1.3}, "plasmonic_quality_−ε1/ε2_at_633_nm": 1.5, "colour_CIELAB": {"L*": 92, "a*": 2, "b*": 1, "C*": 2}, "sunlight_absorbed_by_an_opaque_piece_percent": 19, "daylight_through_a_10_nm_film_percent": 18, "absorption_of_a_small_sphere_in_water_um2_per_um3": {"400 to 700 nm": 7.9, "700 to 1350 nm": 2.3}, "mean_interband_ε2_from_800_to_2500_nm": 37}, "ground_state": {"method": "r²SCAN", "program": "dft", "energy_above_hull_meV_per_atom": 45, "magnetic_order": "none"}, "notes_on_the_results": {"notes": ["With the transitions between bands, the lowest plasmon lies at 12.22 eV, where the mean ε₁ rises through zero and ε₂, with the free electrons' part, is 0.08.", "Up to 8 eV, the mean ε₂ of the transitions between bands has a local peak of 43 at 1.4 eV. It is already over 1 at 0.3 eV, the lowest energy that is looked at, so no onset is given. A clear window, in which it stays under 1 just above the plasmon, is looked for only where the plasmon lies under 5 eV.", "The absorption of a small sphere of it in water has no strong, clear peak between 0.5 and 5 eV, but rises to 112 μm² per μm³ by 5 eV. The sphere's plasmon needs ε₁ near −3.5 and a small ε₂.", "The remaining notes are on the crystal's structure and ground state.", "Another structure of this formula, one built by analogy with a form of Mg₃In, in space group R-3m, lies 9 meV per atom below the crystal."]}, "run_times": {"this_property": ["r²SCAN single point with independent-particle optics (4 atoms, 686 k-points, 49 bands, k·p interpolation between the k-points): 21 s on 4 vCPUs (Intel Xeon)."]}}